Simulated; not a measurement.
{"formula": "Co7P4", "space_group": "P-6m2", "property": "orbital make-up of the electronic states", "method": {"name": "r²SCAN, with Löwdin's projections of the states", "program": "our DFT code", "known_error": "In our tests on 61 crystals, our DFT code and VASP agreed within 0.05 eV on a centre and 1 point on a share nine times in ten, but another choice of orbitals often changes a share by 10 to 60% of itself, and typically moves a centre by 0.1 eV, or by 0.3 for an early metal's d and 0.7 for a metal's p."}, "notes": ["Our DFT code projects the states on free atoms' orbitals, made orthogonal by Löwdin's method, and our own script averages over energy, so counts and shares are approximate.", "A shell's centre is the mean energy of the middle 80% of its filled states, over all its element's atoms, and its marks are the means around their 10% and 90% points. Its count includes its share of the bonds, so a formally empty shell has one too.", "Energies are from the Fermi level, and states are counted down to −12 eV, or −17 for P 3p. A shell may have gaps between its marks, so its centre is a mean and needn't be a level. Weight in a distant band can pull a mark far out, and the centre too.", "Densities of states are of both spins, and are converged to about 5%, except beside narrow peaks and in dips. Those at the Fermi level are averaged over about 0.1 eV, so beside a steep edge they take in its tail.", "The rest of the states lies in shells that aren't named, such as most elements' outer s, or in no orbital, as between the atoms. Most metals' empty p shells aren't projected on, so their neighbours' counts and shares take in part of that weight.", "The remaining notes are on the crystal's structure and ground state.", "r²SCAN puts the magnetic metals Cr, Fe and Co too low in energy beside many of their compounds, so one that has been made can seem unstable, most of all where that element is among its competing phases.", "r²SCAN can give a metal moments that are too large, or that the real one lacks, and can choose the wrong order."], "caution": "The crystal's structure or ground state is in some doubt; see the notes after the results.", "values": {"filled_shells": {"Co 3d": {"electrons_per_atom": 7.9, "centre_eV": -2.28, "lower_mark_eV": -4.9, "upper_mark_eV": -0.7}, "P 3p": {"electrons_per_atom": 3.7, "centre_eV": -5.6, "lower_mark_eV": -7.8, "upper_mark_eV": -2.6}}, "states_at_the_fermi_level_per_eV_per_atom": 0.37, "mean_states_per_eV_per_atom_in_ranges_from_the_fermi_level": {"−1.5 to 0 eV": 1.28, "−0.3 to 0 eV": 0.46, "0 to 0.3 eV": 0.33, "0 to 1.5 eV": 0.49}, "shares_at_the_fermi_level_percent": {"Co 3d": 84, "P 3p": 10, "the rest": 5}, "states_at_the_fermi_level_per_eV_per_atom_of_its_element": {"Co 3d": 0.49, "P 3p": 0.11}}, "structure": {"cell": {"a": 6.505, "c": 3.256}, "sites": [["Co", "1a", 0, 0, 0], ["Co", "3j", 0.5362, 0.4638, 0], ["Co", "3k", 0.1973, 0.8027, 0.5], ["P", "1c", "1/3", "2/3", 0], ["P", "3k", 0.8195, 0.1805, 0.5]], "relaxed_in": "r²SCAN", "starting_structure": "a calculated one from the Alexandria database"}, "ground_state": {"method": "r²SCAN", "program": "our DFT code", "energy_above_hull_meV_per_atom": 69, "magnetic_order": "antiferromagnetic"}, "notes_on_the_results": {"notes": ["Within 1.5 eV of the Fermi level the density of states, per eV and atom and averaged over about 0.1 eV, is highest (2.39) at −1.30 eV. It stays above half of that from −1.98 to −0.78 eV, which reaches beyond those 1.5 eV. Within 1.5 eV of the Fermi level it is lowest (0.26) at +0.25 eV.", "The remaining notes are on the crystal's structure and ground state.", "In its magnetic order, a distortion strains the crystal by up to 0.7% and shifts atoms by up to 0.04 Å, which is averaged out in the structure that is given."]}, "run_times": {"this_property": ["Our DFT code, r²SCAN single point with density of states (22 atoms, 7×7×7 k-mesh, 12×12×12 k-mesh for the density of states, spin-polarised): 5.2 min on 16 vCPUs (Intel Xeon)."]}}